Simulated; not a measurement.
{"title": "Selective deposition: binding and first reactions of HfI₄ [hafnium tetraiodide] on amorphous WO₃ with 4.1 OH per nm² (a model of tungsten's native oxide)", "notation": "A star marks what is bound to the surface.", "series": [{"series": "Selective deposition: HfI₄ [hafnium tetraiodide] on each surface", "what_changes": "the surface"}, {"series": "Selective deposition: each precursor on amorphous WO₃ with 4.1 OH per nm² (a model of tungsten's native oxide)", "what_changes": "the precursor"}], "method": {"slab": "The slab is a free film of fixed area, which a learned potential quenched from the melt, gave three split water molecules on top, and annealed. r²SCAN+rVV10 then relaxed it, and found no lower form in three anneals of 2 ps from 700 K. Its lower part is held, and its back is bare. For this record DFT relaxed all but the 41 held atoms of the slab's 105 (W₂₄H₆O₇₅), in a periodic cell of 13.00 by 13.00 Å at 120° (1.46 nm²) that is 30 Å high.", "dft": "Plane-wave PAW DFT, with a cutoff of 540 eV (around which the plane waves fade out), the Γ point alone, Gaussian smearing of 0.01 eV and a dipole correction. Each gas is one molecule in a box, at the same cutoff. Structures were converged on r²SCAN+rVV10's own forces, to 0.03 eV/Å unless a doubt says otherwise, by our optimiser, in which a learned potential only chooses the next point. Each energy is then a single point with a search for lower electronic states, magnetic ones included. The values in HSE06-D3(BJ), optB88-vdW, rev-vdW-DF2 and ωB97M-V are such single points on r²SCAN+rVV10's structures, and not those methods' own minima or saddles. ωB97M-V was run only where r²SCAN+rVV10 gives the slab a gap of over 1.2 eV in all the states concerned.", "search_for_poses": "Poses of the whole molecule were proposed by the learned potential PET-MAD-S 1.6.0 and another learned potential, from 208 starts and by brief heating. DFT relaxed 7 of the lowest. The bound state is the lowest that stayed whole, of those and of the reactions' own starts, and a lower one may exist.", "search_for_reactions": "The sorts of reaction were chosen by rule, from the molecule's groups and the face's sites. Each was searched with the potential PET-MAD (PET-MAD-S 1.6, learned from r²SCAN without spin), with D3(BJ) added, from many docked starts at a few sites of each kind and from the lowest poses, by climbing from half-made bonds and by driving them. A second search with a learned potential proposed further paths. DFT followed the likeliest paths of the likeliest sorts, going by their tops and by how firmly their products are held. A product is its own path's, where one was joined, and a lower one may lie at another site. A saddle has a negative curvature in DFT, and was followed down on both sides. No barrier was searched for between the gas, the bound state and a path's own start, unless its outcome or doubts say so. A lower path, or another reaction altogether, may exist.", "warnings": "The optimiser's points go through the program's interface for dynamics, which can warn of a trajectory's energy whenever the search jumps to an unrelated structure. A real change of electronic state at a given structure shows against its single point, and is then listed as a doubt.", "states": "All of these are r²SCAN+rVV10's, unless a key names another method. An atom's number is its place in the cell, and a bonded neighbour is any atom within about 1.3 times the sum of the covalent radii, which at a saddle can be a mere contact. Energies count from the surface before the step, with any arriving gas far away. An imaginary wavenumber is from DFT's curvature along a direction that the optimiser's model gave, so its size is a lower limit. A slab's gap and edges are those of the whole thin slab at its k-points, surface states and underside included, so they aren't the material's own. Where a molecule has no bound empty level, its LUMO is a state of its box. The dipole is the whole cell's, and is positive where its positive end is on top. Lists of vibrations hold the other atoms still, and so can give a smaller imaginary one. Positions are those of the molecule and the atoms that hold it, with the vacuum along +z."}, "known_errors": ["This method's transition states missed our check against measurements: r²SCAN+rVV10 put 18 of 19, mostly of small molecules on silicon and metals, lower against the gas than experiments do, and was off by 0.38 eV on average (76% of their mean size, or 3.7 decades in a rate at 250 °C), and rev-vdW-DF2 by 0.30 eV (59%). A second check judged r²SCAN+rVV10's mean errors by pass marks that we fixed beforehand. Its measurements are mostly of small molecules, and its desorptions mostly of weakly bound ones, near 200 K. The 55 free-energy barriers to desorption from metals were 22% off, mostly too high, which passes, but is no better than guessing one value for all (rev-vdW-DF2 was 30% off, mostly too low, and misses). Without Au and Ag r²SCAN+rVV10's error is 32%, which would miss. The 31 on bare oxides and graphite were 18% off, which passes (rev-vdW-DF2 was 29% off, and misses). The 20 prefactors of desorption were 1.5 decades off, mostly too high, which only just passes, but is no better than guessing one value for all. The 16 free-energy barriers to a first reaction on metals were 26% off, mostly too low, which misses (rev-vdW-DF2 was 26% off, mostly too low, and misses). The 14 free-energy barriers to a layer's decomposition on metals were 51% off, mostly too high, which misses, and is no better than guessing one value for all (rev-vdW-DF2 was 50% off, and misses). The worst was four times too high, in a perfect layer that left its fragments no free site, and 3 more layers gave no value. The 10 chances that a precursor reacts at a collision were 4.2 decades off, too high in 8, which misses, and is no better than guessing one value for all (rev-vdW-DF2 was 4.0 decades off, too high in 8, and misses). About half of those references are our estimates from the dose that saturates a face, whereas the calculation is for its best site. The 12 chances that H₂ or CH₄ reacts at a collision with a metal were 1.6 decades off, too high in 12, which passes (rev-vdW-DF2 was 1.0 decades off, too high in 10, and passes). The 43 full layers' densities were 27% off, which misses. On metals the outcome was right for 42 of 43 molecules that react on heating, and 18 of 27 that leave whole, which misses. Another 5 of its slowest cases hadn't ended. No rate was checked for a precursor of Mo, Ru or Hf, on a native oxide, or for any precursor on a layer.", "In r²SCAN+rVV10, 39 bound states moved by 0.02 eV on average (1% of the binding), and by 0.2 eV at most. The tops of 34 fastest reactions moved by 0.11 eV (11% of the barrier): four were lower by 0.1 to 0.5 eV, and three were higher, the worst by 0.8 and 1.2 eV. Once a slower reaction's top fell by 0.5 eV, which made it the fastest. Both searches share their potentials and their rules for sites, so they can miss the same path.", "Outside the rates, energies are electronic ones, extrapolated to no smearing, with no zero-point, thermal or entropy terms and no spin–orbit coupling. They hold for this slab and coverage, and the slab's size wasn't varied for this case.", "The face is one ideal slab, without steps, defects or impurities other than any that its description names, and it carries one such molecule in each cell.", "These are calculated steps on ideal slabs, and no forecast of whether or where a film grows, even where the methods agree. A rule that we built on such steps called 22 of 50 published cases of selective deposition rightly (44%), where always saying “no selectivity” gets 25."], "doubts": ["This is one patch of 1.5 nm² of one glass, whose sites differ from each other and from other patches'. All of its W is W(VI), where a real native oxide has lower oxides and the metal beneath it, which can take or give electrons.", "Some of these results are doubtful; see the notes after them."], "binding": {"value": {"quantity": "adsorption energy, which is negative where it binds. With its sign turned it's the barrier to desorption, if none lies in the way of adsorption", "eV": {"r²SCAN+rVV10": -1.28, "HSE06-D3(BJ)": -1.66, "optB88-vdW": -1.35, "rev-vdW-DF2": -1.07}, "agreement": "The slab's 4 methods with dispersion agree on the sign, and span 0.59 eV, or 46% of r²SCAN+rVV10's value."}, "relaxed_poses_above_the_lowest_in_r²SCAN+rVV10_eV": "0.00, 0.00, 0.00, 0.02, 0.03, 0.03 (it reacted), 0.27. These are the relaxations' own energies, before any search for a lower magnetic state.", "held_by": "1 bond between its Hf and the face's O and 2 hydrogen bonds between its I and the face's H", "shortest_distances_Å": {"its Hf to the face's O": 2.08, "its I to the face's H": 2.48}, "its_most_stretched_bond": "Hf–I, by 6%", "states": {"the surface alone": {"bonded_neighbours_Å": {"O74": "W29 1.69", "H99": "O4 0.97"}, "bader_charges_e": {"O74": -0.84, "H99": 0.61}, "gap_eV": {"r²SCAN+rVV10": 2.83, "HSE06-D3(BJ)": 3.83}, "band_edges_from_the_vacuum_eV": {"r²SCAN+rVV10": {"highest_filled": -8.19, "lowest_empty": -5.36}, "HSE06-D3(BJ)": {"highest_filled": -8.97, "lowest_empty": -5.14}}, "dipole_e_Å": 0.36}, "the free molecule": {"bonded_neighbours_Å": {"Hf106": "I109 2.66, I108 2.66, I110 2.66, I107 2.66", "I109": "Hf106 2.66"}, "bader_charges_e": {"Hf106": 2.0, "I109": -0.5}, "homo_lumo_gap_eV": {"r²SCAN+rVV10": 3.94, "HSE06-D3(BJ)": 4.58}}, "the bound molecule": {"bonded_neighbours_Å": {"O74": "W29 1.77, Hf106 2.08", "H99": "O4 0.98", "Hf106": "O74 2.08, I108 2.65, I110 2.75, I107 2.78, I109 2.82", "I109": "Hf106 2.82"}, "bader_charges_e": {"O74": -1.11, "H99": 0.6, "Hf106": 2.17, "I109": -0.54, "sum over the atoms from the gas": 0.1}, "gap_eV": {"r²SCAN+rVV10": 1.17, "HSE06-D3(BJ)": 1.74}, "dipole_e_Å": 0.2}}, "vibrations": {"method": "r²SCAN+rVV10, harmonic, with imaginary wavenumbers written as negative", "moving_atoms": "HfI4O", "zero_point_energy_less_the_reactants_eV": 0.01, "wavenumbers_per_cm": [881, 322, 240, 213, 174, 172, 135, 95, 73, 67, 61, 50, 44, 37, 32, 27, 21, 18]}, "positions_Å": "O4 -0.47 7.21 14.83; W29 -4.69 9.84 15.60; O74 -3.71 9.55 17.04; H99 -1.14 7.24 15.55; Hf106 -2.21 9.97 18.42; I107 -2.80 12.57 17.64; I108 -3.22 9.86 20.88; I109 -1.73 7.23 17.95; I110 0.48 10.51 18.63"}, "notes_on_the_binding": ["HSE06-D3(BJ)'s values are less sure, since the program warned of the surface alone and the bound molecule (dispersion reference change)."], "reactions": [{"sort": "exchange of its I with the face's O–H", "equation": "O–H* + HfI₄ → O–HfI₃* + HI", "reacting_bonds": {"where_the_path's_search_began": "at an OH bonded to one W, with the proton of a neighbour, an OH bonded to one W", "bonds_to_form": ["H98–I107", "Hf106–O100"], "bonds_to_break": ["O97–H98"], "pairs_that_the_search_drew_together": ["H101–O97"], "bonds_free_to_break_or_stay": ["Hf106–I107", "O100–H101"]}, "outcome": "One saddle was found on the path. At the path's start a proton had already moved. Driven back in DFT, that crossed a saddle at about -0.87 eV in r²SCAN+rVV10, which isn't clearly above the rest of the path.", "values": [{"quantity": "barrier, from the bound molecule to the highest saddle", "eV": {"r²SCAN+rVV10": 0.64, "HSE06-D3(BJ)": 0.72, "optB88-vdW": 0.61, "rev-vdW-DF2": 0.59}, "agreement": "The slab's 4 methods with dispersion span 0.13 eV, or 20% of r²SCAN+rVV10's value."}, {"quantity": "energy of the highest saddle, from the reactants apart", "eV": {"r²SCAN+rVV10": -0.63, "HSE06-D3(BJ)": -0.93, "optB88-vdW": -0.74, "rev-vdW-DF2": -0.48}, "agreement": "The slab's 4 methods with dispersion agree on the sign, and span 0.45 eV, or 71% of r²SCAN+rVV10's value."}, {"quantity": "reaction energy with all the products on the surface, from the reactants apart", "eV": {"r²SCAN+rVV10": -1.22, "HSE06-D3(BJ)": -1.61, "optB88-vdW": -1.35, "rev-vdW-DF2": -1.02}, "agreement": "The slab's 4 methods with dispersion agree on the sign, and span 0.59 eV, or 48% of r²SCAN+rVV10's value."}, {"quantity": "reaction energy with the by-product in the gas, from the reactants apart", "eV": {"r²SCAN+rVV10": -0.83, "HSE06-D3(BJ)": -1.1, "optB88-vdW": -0.9, "rev-vdW-DF2": -0.69}, "agreement": "The slab's 4 methods with dispersion agree on the sign, and span 0.41 eV, or 49% of r²SCAN+rVV10's value."}, {"quantity": "desorption energy of the by-product, which includes the surface's relaxation afterwards, with no barrier searched for", "eV": {"r²SCAN+rVV10": 0.39, "HSE06-D3(BJ)": 0.51, "optB88-vdW": 0.45, "rev-vdW-DF2": 0.33}, "agreement": "The slab's 4 methods with dispersion agree on the sign, and span 0.18 eV, or 46% of r²SCAN+rVV10's value."}], "notes": ["Where two minima follow each other on the path, the saddle between them wasn't located. They can differ in conformation or in bonding.", "HSE06-D3(BJ)'s values are less sure, since the program warned of the surface before the step, the path's start, the saddle, intermediate 1, the path's end and the surface after the step (dispersion reference change)."], "states": [{"state": "the path's start", "is": "a minimum", "energy_eV": -0.98, "lengths_Å": {"H98–I107": 2.39, "Hf106–O100": 2.22, "O97–H98": 0.99, "H101–O97": 0.99, "Hf106–I107": 2.86, "O100–H101": 1.79}, "bonded_neighbours_Å": {"O97": "H98 0.99, H101 0.99, W37 2.08", "H98": "O97 0.99", "O100": "W45 1.83, Hf106 2.22", "H101": "O97 0.99", "Hf106": "O100 2.22, O56 2.26, I108 2.70, I109 2.76, I110 2.82, I107 2.86", "I107": "Hf106 2.86"}, "bader_charges_e": {"O97": -1.23, "H98": 0.62, "O100": -1.16, "H101": 0.65, "Hf106": 2.27, "I107": -0.55, "sum over the atoms from the gas": 0.19}, "gap_eV": {"r²SCAN+rVV10": 0.19, "HSE06-D3(BJ)": 0.63}, "dipole_e_Å": -0.46, "other_bonds_since_the_reactants": "O56–Hf106 formed"}, {"state": "the saddle", "is": "a saddle", "energy_eV": -0.63, "lengths_Å": {"H98–I107": 1.7, "Hf106–O100": 2.15, "O97–H98": 1.52, "H101–O97": 0.99, "Hf106–I107": 3.17, "O100–H101": 1.8}, "angles_deg": {"O97–H98–I107": 147, "Hf106–I107–H98": 92, "I107–Hf106–O100": 91, "H101–O100–Hf106": 101}, "imaginary_wavenumber_per_cm": 147, "bonded_neighbours_Å": {"O97": "H101 0.99, W37 1.92", "H98": "I107 1.70", "O100": "W45 1.85, Hf106 2.15", "H101": "O97 0.99", "Hf106": "O100 2.15, O56 2.20, I108 2.71, I110 2.73, I109 2.77, I107 3.17", "I107": "H98 1.70, Hf106 3.17"}, "bader_charges_e": {"O97": -1.14, "H98": 0.2, "O100": -1.18, "H101": 0.62, "Hf106": 2.29, "I107": -0.15}, "gap_eV": {"r²SCAN+rVV10": 0.64, "HSE06-D3(BJ)": 1.19}, "dipole_e_Å": -0.17, "other_bonds_since_the_reactants": "O56–Hf106 formed"}, {"state": "intermediate 1", "is": "a minimum", "energy_eV": -1.04, "lengths_Å": {"H98–I107": 1.62, "Hf106–O100": 1.97, "O97–H98": 3.97, "H101–O97": 0.98, "Hf106–I107": 4.53, "O100–H101": 2.9}, "bonded_neighbours_Å": {"O97": "H101 0.98, W37 1.87", "H98": "I107 1.62", "O100": "W45 1.85, Hf106 1.97", "H101": "O97 0.98", "Hf106": "O100 1.97, O56 2.21, I109 2.72, I108 2.72, I110 2.75", "I107": "H98 1.62"}, "bader_charges_e": {"O97": -1.12, "H98": -0.06, "O100": -1.16, "H101": 0.6, "Hf106": 2.31, "I107": 0.11}, "gap_eV": {"r²SCAN+rVV10": 1.01, "HSE06-D3(BJ)": 1.58}, "dipole_e_Å": 0.04, "other_bonds_since_the_reactants": "O56–Hf106 formed"}, {"state": "the path's end", "is": "a minimum", "energy_eV": -1.22, "lengths_Å": {"H98–I107": 1.62, "Hf106–O100": 1.97, "O97–H98": 3.17, "H101–O97": 0.96, "Hf106–I107": 5.97, "O100–H101": 3.84}, "bonded_neighbours_Å": {"O97": "H101 0.96, W37 1.88", "H98": "I107 1.62", "O100": "W45 1.84, Hf106 1.97", "H101": "O97 0.96", "Hf106": "O100 1.97, O56 2.22, I109 2.71, I108 2.72, I110 2.75", "I107": "H98 1.62"}, "bader_charges_e": {"O97": -1.12, "H98": -0.02, "O100": -1.15, "H101": 0.63, "Hf106": 2.31, "I107": 0.06}, "gap_eV": {"r²SCAN+rVV10": 0.93, "HSE06-D3(BJ)": 1.48}, "dipole_e_Å": -0.09, "other_bonds_since_the_reactants": "O56–Hf106 formed"}, {"state": "the surface after the step", "is": "a minimum", "lengths_Å": {"Hf106–O100": 1.97, "H101–O97": 0.96, "O100–H101": 3.83}, "bonded_neighbours_Å": {"O97": "H101 0.96, W37 1.88", "O100": "W45 1.84, Hf106 1.97", "H101": "O97 0.96", "Hf106": "O100 1.97, O56 2.22, I109 2.71, I108 2.71, I110 2.75"}, "bader_charges_e": {"O97": -1.11, "O100": -1.15, "H101": 0.62, "Hf106": 2.31}, "gap_eV": {"r²SCAN+rVV10": 0.94, "HSE06-D3(BJ)": 1.5}, "band_edges_from_the_vacuum_eV": {"r²SCAN+rVV10": {"highest_filled": -6.84, "lowest_empty": -5.9}, "HSE06-D3(BJ)": {"highest_filled": -7.22, "lowest_empty": -5.72}}, "dipole_e_Å": -0.06, "other_bonds_since_the_reactants": "O56–Hf106 formed"}, {"state": "the leaving gas", "is": "a molecule of HI", "lengths_Å": {"H98–I107": 1.61}, "bonded_neighbours_Å": {"H98": "I107 1.61", "I107": "H98 1.61"}, "bader_charges_e": {"H98": -0.06, "I107": 0.06}, "homo_lumo_gap_eV": {"r²SCAN+rVV10": 5.61, "HSE06-D3(BJ)": 6.19}}], "vibrations_at_its_top": {"method": "r²SCAN+rVV10, harmonic, with imaginary wavenumbers written as negative", "moving_atoms": "H3HfI4O3", "zero_point_energy_less_the_reactants_eV": -0.12, "wavenumbers_per_cm": [3421, 3342, 1539, 1199, 1071, 730, 697, 627, 538, 518, 487, 381, 359, 321, 266, 235, 222, 188, 186, 174, 159, 97, 78, 73, 72, 60, 54, 48, 39, 27, 23, 15, -124]}, "positions_Å": {"the saddle": "W37 6.77 1.88 14.31; W45 6.18 5.42 15.59; O56 9.99 3.48 16.62; O97 7.02 1.80 16.22; H98 7.46 1.26 17.57; O100 7.39 4.50 16.64; H101 7.07 2.73 16.53; Hf106 8.88 4.55 18.19; I107 8.14 1.61 19.09; I108 7.01 5.55 19.88; I109 10.90 3.94 19.98; I110 10.14 6.88 17.50", "the surface after the step": "W37 6.78 1.87 14.37; W45 6.10 5.49 15.44; O56 9.97 3.54 16.59; O97 7.06 1.67 16.22; O100 7.40 4.73 16.50; H101 7.45 0.90 16.64; Hf106 8.71 4.73 17.97; I108 7.14 6.26 19.57; I109 8.88 2.55 19.59; I110 10.79 6.53 17.87"}}, {"sort": "a reaction in which its Hf–I bond parts", "equation": "HfI₄ → HfI₃* + I*", "outcome": "DFT joined no sound path from the reactants to the product. Nor did it find a saddle near the proposed top.", "doubts": ["Some of these results are doubtful; see the notes after them."], "values": [{"quantity": "barrier, from the bound molecule to the constrained top", "eV": {"r²SCAN+rVV10": 0.25, "HSE06-D3(BJ)": 0.34, "optB88-vdW": 0.26, "rev-vdW-DF2": 0.24}, "agreement": "The slab's 4 methods with dispersion span 0.10 eV, or 40% of r²SCAN+rVV10's value."}, {"quantity": "energy of the constrained top, from the reactants apart", "eV": {"r²SCAN+rVV10": -1.03, "HSE06-D3(BJ)": -1.32, "optB88-vdW": -1.09, "rev-vdW-DF2": -0.83}, "agreement": "The slab's 4 methods with dispersion agree on the sign, and span 0.49 eV, or 48% of r²SCAN+rVV10's value."}, {"quantity": "reaction energy with all the products on the surface, from the reactants apart", "eV": {"r²SCAN+rVV10": -1.25, "HSE06-D3(BJ)": -1.46, "optB88-vdW": -1.28, "rev-vdW-DF2": -1.04}, "agreement": "The slab's 4 methods with dispersion agree on the sign, and span 0.42 eV, or 34% of r²SCAN+rVV10's value."}], "notes": ["HSE06-D3(BJ)'s values are less sure, since the program warned of the surface before the step, the surface after the step and the constrained top (dispersion reference change)."], "states": [{"state": "the constrained top", "lengths_Å": {"Hf106–I108": 3.15, "Hf106–O74": 2.04, "I108–W5": 2.86}, "bonded_neighbours_Å": {"W5": "O68 1.73, O40 1.79, O3 1.90, O67 2.02, O50 2.22, I108 2.86", "O74": "W29 1.83, Hf106 2.04", "Hf106": "O74 2.04, O4 2.17, I107 2.69, I110 2.76, I109 2.78, I108 3.15", "I108": "W5 2.86, Hf106 3.15"}, "bader_charges_e": {"W5": 2.93, "O74": -1.1, "Hf106": 2.29, "I108": -0.41}, "gap_eV": {"r²SCAN+rVV10": 0.95, "HSE06-D3(BJ)": 1.51}, "dipole_e_Å": -0.01}, {"state": "the surface after the step", "is": "a minimum", "energy_eV": -1.25, "lengths_Å": {"Hf106–I108": 4.07, "Hf106–O74": 2.06, "I108–W5": 2.74}, "bonded_neighbours_Å": {"W5": "O68 1.73, O40 1.81, O3 1.91, O67 2.03, O50 2.22, I108 2.74", "O74": "W29 1.82, Hf106 2.06", "Hf106": "O74 2.06, O4 2.11, I107 2.67, I110 2.72, I109 2.75", "I108": "W5 2.74"}, "bader_charges_e": {"W5": 2.91, "O74": -1.1, "Hf106": 2.29, "I108": -0.33, "sum over the atoms from the gas": 0.35}, "gap_eV": {"r²SCAN+rVV10": 1.12, "HSE06-D3(BJ)": 1.69}, "band_edges_from_the_vacuum_eV": {"r²SCAN+rVV10": {"highest_filled": -6.83, "lowest_empty": -5.71}, "HSE06-D3(BJ)": {"highest_filled": -7.21, "lowest_empty": -5.52}}, "dipole_e_Å": 0.08, "other_bonds_since_the_reactants": "O4–W29 and O4–Hf106 formed, and O4–W5 parted"}], "notes_on_the_results": {"doubts": ["Its top is no saddle, but a structure on the way that stands in for one, so it's rough."]}}, {"sort": "scission of its Hf–I bond", "equation": "HfI₄ → HfI₃* + I*", "outcome": "DFT joined no sound path from the reactants to the product. Nor did it find a saddle near the proposed top.", "doubts": ["Some of these results are doubtful; see the notes after them."], "values": [{"quantity": "barrier, from the bound molecule to the constrained top", "eV": {"r²SCAN+rVV10": 0.34, "HSE06-D3(BJ)": 0.36, "optB88-vdW": 0.29, "rev-vdW-DF2": 0.28}, "agreement": "The slab's 4 methods with dispersion span 0.08 eV, or 24% of r²SCAN+rVV10's value."}, {"quantity": "energy of the constrained top, from the reactants apart", "eV": {"r²SCAN+rVV10": -0.93, "HSE06-D3(BJ)": -1.29, "optB88-vdW": -1.06, "rev-vdW-DF2": -0.79, "ωB97M-V": -0.89}, "agreement": "The slab's 5 methods with dispersion agree on the sign, and span 0.50 eV, or 54% of r²SCAN+rVV10's value."}, {"quantity": "reaction energy with all the products on the surface, from the reactants apart", "eV": {"r²SCAN+rVV10": -0.89, "HSE06-D3(BJ)": -1.22, "optB88-vdW": -1.02, "rev-vdW-DF2": -0.75, "ωB97M-V": -0.91}, "agreement": "The slab's 5 methods with dispersion agree on the sign, and span 0.47 eV, or 53% of r²SCAN+rVV10's value."}], "notes": ["HSE06-D3(BJ)'s values are less sure, since the program warned of the surface before the step, the surface after the step and the constrained top (dispersion reference change)."], "states": [{"state": "the constrained top", "lengths_Å": {"Hf106–O74": 1.95, "I108–W29": 2.89, "Hf106–I108": 3.12, "O74–W29": 1.87}, "bonded_neighbours_Å": {"W29": "O18 1.78, O26 1.79, O63 1.82, O74 1.87, I108 2.89", "O74": "W29 1.87, Hf106 1.95", "Hf106": "O74 1.95, I107 2.68, I109 2.70, I110 2.73, I108 3.12", "I108": "W29 2.89, Hf106 3.12"}, "bader_charges_e": {"W29": 2.92, "O74": -1.16, "Hf106": 2.19, "I108": -0.41}, "gap_eV": {"r²SCAN+rVV10": 1.49, "HSE06-D3(BJ)": 2.07}, "dipole_e_Å": 0.28}, {"state": "the surface after the step", "is": "a minimum", "energy_eV": -0.89, "lengths_Å": {"Hf106–O74": 1.88, "I107–W29": 2.73, "Hf106–I107": 4.12, "O74–W29": 1.94}, "bonded_neighbours_Å": {"W29": "O18 1.80, O26 1.80, O63 1.80, O74 1.94, I107 2.73", "O74": "Hf106 1.88, W29 1.94", "Hf106": "O74 1.88, I108 2.67, I109 2.69, I110 2.70", "I107": "W29 2.73"}, "bader_charges_e": {"W29": 2.88, "O74": -1.19, "Hf106": 2.2, "I107": -0.34, "sum over the atoms from the gas": 0.29}, "gap_eV": {"r²SCAN+rVV10": 1.69, "HSE06-D3(BJ)": 2.37}, "band_edges_from_the_vacuum_eV": {"r²SCAN+rVV10": {"highest_filled": -7.03, "lowest_empty": -5.34}, "HSE06-D3(BJ)": {"highest_filled": -7.5, "lowest_empty": -5.13}}, "dipole_e_Å": 0.37}], "notes_on_the_results": {"doubts": ["Its top is no saddle, but a structure on the way that stands in for one, so it's rough."]}}], "rates": {"about": "Rates are by transition-state theory, from each named method's energies on r²SCAN+rVV10's structures, with a value for each temperature. The spread is the range of the methods' logarithms. rev-vdW-DF2 and optB88-vdW are close kin, so their agreement shows little. Gases are ideal, with their translation, rigid rotation, symmetry number and spin. Calculated vibrations are r²SCAN+rVV10's harmonic ones, of the whole molecule and of the surface's light atoms that it engages. A small imaginary one counts as real, and any under 50 cm⁻¹ is raised to that. Estimated vibrations come from a rule of ours, which turns a gas's rigid motions into soft vibrations and is fitted to calculated ones, so their prefactors are only typical ones. On 919 calculated states, most of them outside that fit, it misses the free energy's thermal part by 12% on average (about 13-fold in a rate at 280 °C), and by far more with bulky ligands, so it's shifted to match a like calculated state where there is one. Every site is taken to cover 0.2 nm², to match the calculated one, to ignore its neighbours and to trap each molecule that strikes it while it's empty. Desorption follows from that by detailed balance. “At once” marks a constant over kT/h, about 10¹³ s⁻¹, where this theory fails and no spread is given. A reaction's rate is how fast an unreacted site is converted for good, if that were its only reaction. A product can fall back until its by-product leaves, or until a further step uses it up, which is assumed to take a second. Only the time that a site spends unreacted is counted, so a rate can exceed that step's. The rate includes the wait for a molecule, so it can't exceed the collisions, and methods that all reach that limit may still differ on the barrier. Tunnelling, other conformers and a weakly bound molecule's free gliding are left out, so the spread isn't the whole error. These are single steps on an ideal face, and not rates of growth.", "celsius": [150, 250, 350, 450], "gas_pressure_Pa": 10, "log10_collisions_with_a_site_per_second": [4.0, 3.9, 3.9, 3.9], "the_whole_molecule": {"vibrations": "calculated", "entropy_of_adsorption_J_per_mol_K_at_250_C_and_1_bar": -192, "desorption": {"log10_prefactor_per_second_at_250_C": 17.8, "arrhenius_activation_energy_eV_at_250_C": {"r²SCAN+rVV10": 1.17, "rev-vdW-DF2": 0.96, "optB88-vdW": 1.24, "HSE06-D3(BJ)": 1.55}, "log10_rate_constant_per_second": {"r²SCAN+rVV10": [3.8, 6.5, 8.3, 9.6], "rev-vdW-DF2": [6.3, 8.5, 10.0, 11.0], "optB88-vdW": [3.0, 5.8, 7.7, 9.1], "HSE06-D3(BJ)": [-0.7, 2.9, 5.2, 6.9], "spread": [7.0, 5.6, 4.8, 4.1]}}, "log10_share_of_sites_taken_if_it_did_not_react": {"r²SCAN+rVV10": [-0.2, -2.6, -4.4, -5.7], "rev-vdW-DF2": [-2.3, -4.5, -6.1, -7.1], "optB88-vdW": [0.0, -1.9, -3.8, -5.2], "HSE06-D3(BJ)": [0.0, 0.0, -1.4, -3.1], "spread": [2.3, 4.5, 4.7, 4.0]}}, "reactions": [{"equation": "O–H* + HfI₄ → O–HfI₃* + HI", "vibrations": "calculated", "over_its_transition_state_from_the_bound_molecule": {"log10_prefactor_per_second_at_250_C": 12.3, "arrhenius_activation_energy_eV_at_250_C": {"r²SCAN+rVV10": 0.52, "rev-vdW-DF2": 0.47, "optB88-vdW": 0.48, "HSE06-D3(BJ)": 0.59}, "log10_rate_constant_per_second": {"r²SCAN+rVV10": [6.2, 7.4, 8.2, 8.8], "rev-vdW-DF2": [6.8, 7.9, 8.6, 9.1], "optB88-vdW": [6.6, 7.7, 8.5, 9.0], "HSE06-D3(BJ)": [5.3, 6.6, 7.5, 8.2], "spread": [1.5, 1.3, 1.1, 0.9]}}, "log10_reverse_rate_constant_per_second": {"r²SCAN+rVV10": [4.6, 5.9, 6.8, 7.4], "rev-vdW-DF2": [5.2, 6.3, 7.1, 7.7], "optB88-vdW": [4.4, 5.7, 6.6, 7.2], "HSE06-D3(BJ)": [3.5, 5.0, 6.0, 6.7], "spread": [1.7, 1.3, 1.1, 1.0]}, "desorption_of_its_by_product": {"log10_prefactor_per_second_at_250_C": 14.5, "arrhenius_activation_energy_eV_at_250_C": {"r²SCAN+rVV10": 0.3, "rev-vdW-DF2": 0.24, "optB88-vdW": 0.36, "HSE06-D3(BJ)": 0.42}, "log10_rate_constant_per_second": {"r²SCAN+rVV10": [11.0, 11.7, 12.1, 12.4], "rev-vdW-DF2": [11.6, 12.2, 12.6, 12.8], "optB88-vdW": [10.3, 11.1, 11.6, 12.0], "HSE06-D3(BJ)": [9.5, 10.5, 11.1, 11.6], "spread": [2.1, 1.7, 1.5, 1.2]}}, "log10_chance_that_a_colliding_molecule_reacts_before_it_leaves": {"r²SCAN+rVV10": [0.0, -0.1, -0.4, -0.9], "rev-vdW-DF2": [-0.1, -0.7, -1.4, -1.9], "optB88-vdW": [0.0, 0.0, -0.1, -0.3], "HSE06-D3(BJ)": [0.0, 0.0, 0.0, 0.0], "spread": [0.1, 0.7, 1.4, 1.9]}, "log10_rate_per_site_per_second_if_it_were_the_only_reaction": {"r²SCAN+rVV10": [4.0, 3.9, 3.5, 3.0], "rev-vdW-DF2": [3.9, 3.2, 2.5, 2.0], "optB88-vdW": [4.0, 3.9, 3.8, 3.5], "HSE06-D3(BJ)": [4.0, 3.9, 3.9, 3.9], "spread": [0.1, 0.7, 1.4, 1.9]}}, {"equation": "HfI₄ → HfI₃* + I*", "note": "A constrained structure stands in for its transition state, so its rate is rough. By r²SCAN+rVV10 at 150 °C its product mostly falls back, so its rate rests on the assumed further step, and would be higher if that is quicker.", "vibrations": "calculated and estimated", "over_its_transition_state_from_the_bound_molecule": {"log10_prefactor_per_second_at_250_C": 12.3, "log10_rate_constant_per_second": {"r²SCAN+rVV10": [10.3, 10.7, 11.0, 11.2], "rev-vdW-DF2": [10.3, 10.7, 11.0, 11.2], "optB88-vdW": [10.1, 10.5, 10.8, 11.0], "HSE06-D3(BJ)": [9.2, 9.8, 10.2, 10.5], "spread": [1.1, 0.9, 0.8, 0.7]}}, "log10_rate_per_site_per_second_if_it_were_the_only_reaction": {"r²SCAN+rVV10": [0.1, -2.5, -4.5, -5.9], "rev-vdW-DF2": [-2.1, -4.5, -6.1, -7.3], "optB88-vdW": [-0.2, -2.1, -4.2, -5.6], "HSE06-D3(BJ)": [-1.6, -1.5, -2.7, -4.4], "spread": [2.2, 3.0, 3.4, 2.9]}}, {"equation": "HfI₄ → HfI₃* + I*", "note": "A constrained structure stands in for its transition state, so its rate is rough. By r²SCAN+rVV10 at 150 °C its product mostly falls back, so its rate rests on the assumed further step, and would be higher if that is quicker.", "vibrations": "calculated and estimated", "over_its_transition_state_from_the_bound_molecule": {"log10_prefactor_per_second_at_250_C": 12.3, "log10_rate_constant_per_second": {"r²SCAN+rVV10": [9.2, 9.8, 10.2, 10.5], "rev-vdW-DF2": [9.9, 10.4, 10.7, 10.9], "optB88-vdW": [9.7, 10.2, 10.6, 10.8], "HSE06-D3(BJ)": [8.9, 9.6, 10.0, 10.3], "spread": [1.0, 0.8, 0.7, 0.6]}}, "log10_rate_per_site_per_second_if_it_were_the_only_reaction": {"r²SCAN+rVV10": [-4.2, -5.9, -7.3, -8.4], "rev-vdW-DF2": [-5.5, -7.3, -8.5, -9.3], "optB88-vdW": [-3.3, -4.6, -6.3, -7.4], "HSE06-D3(BJ)": [-4.5, -3.8, -4.7, -6.0], "spread": [2.2, 3.5, 3.8, 3.3]}}]}, "notes_on_the_results": {"doubts": ["D3's coefficients for W switch near these structures, by a step of about 0.13 eV for each such atom, so HSE06-D3(BJ)'s values are less sure."]}, "run_times": ["placing of the adsorbate's starts, by geometry alone: 3 s on 4 vCPUs (Intel Xeon).", "relaxations with a learned potential, and not DFT, 2 runs (110 atoms): 1 to 23 s each on one shared H100.", "anneals by molecular dynamics, and relaxations with a learned potential, and not DFT, 4 runs (108 to 110 atoms): 33 to 51 s each on one shared H100.", "search for poses with the learned potential PET-MAD-S 1.6.0 and D3 (110 atoms): 753 s on 16 vCPUs (Intel Xeon).", "r²SCAN+rVV10 relaxation, with the learned potential PET-MAD choosing the steps, 15 runs (105 to 110 atoms): 40 to 565 s each on 16 vCPUs (AMD EPYC, Intel Xeon).", "r²SCAN+rVV10 single point, with a search for lower electronic states, 15 runs (105 to 110 atoms): 77 to 296 s each on 16 vCPUs (AMD EPYC, Intel Xeon).", "r²SCAN+rVV10 relaxation of a molecule in the DFT code, with the learned potential PET-MAD choosing the steps, 2 runs (2 to 5 atoms): 18 to 28 s each on 8 vCPUs (AMD EPYC, Intel Xeon).", "r²SCAN+rVV10 single point of a molecule in the DFT code, with a search for lower electronic states, 2 runs (2 to 5 atoms): 32 to 34 s each on 8 vCPUs (AMD EPYC, Intel Xeon).", "search for the step's paths with the learned potential PET-MAD and D3(BJ), 2 runs (110 atoms): 3,158 to 3,412 s each on 32 vCPUs (AMD EPYC, Intel Xeon).", "first guesses at the step's saddles with the learned potential PET-MAD and D3(BJ), 2 runs (110 atoms): 314 to 323 s each on 16 vCPUs (AMD EPYC).", "searches for saddles and their ends with a learned potential, and not DFT, 6 runs (110 atoms): 24 to 247 s each on one shared H100.", "turning groups about their bonds, with no energies, 2 runs: 2 s each on 4 vCPUs (Intel Xeon).", "checks of the proposed structures with the learned potential PET-MAD and D3(BJ), 2 runs (110 atoms): 449 to 626 s each on 8 vCPUs (AMD EPYC, Intel Xeon).", "r²SCAN+rVV10 search for saddles and their ends in the DFT code, with the learned potential PET-MAD choosing the steps, 3 runs (110 atoms): 2,052 to 9,569 s each on 32 vCPUs (AMD EPYC, Intel Xeon).", "search for the lowest product with the learned potential PET-MAD and D3(BJ) (110 atoms): 565 s on 16 vCPUs (Intel Xeon).", "r²SCAN+rVV10 search near a path's top in the DFT code, with the learned potential PET-MAD choosing the steps, 2 runs (110 atoms): 520 to 669 s each on 16 vCPUs (Intel Xeon).", "rev-vdW-DF2 single point, with a search for lower electronic states, 6 runs (105 to 110 atoms): 42 to 184 s each on 16 vCPUs (AMD EPYC, Intel Xeon).", "optB88-vdW single point, with a search for lower electronic states, 6 runs (105 to 110 atoms): 66 to 162 s each on 16 vCPUs (AMD EPYC, Intel Xeon).", "HSE06-D3(BJ) single point, with a search for lower electronic states, 5 runs (110 atoms): 453 to 1,221 s each on 16 vCPUs (AMD EPYC, Intel Xeon).", "ωB97M-V single point, with a search for lower electronic states, 2 runs (110 atoms): 2,890 to 4,316 s each on 16 vCPUs (Intel Xeon).", "rev-vdW-DF2 single point of a molecule in the DFT code, with a search for lower electronic states, 2 runs (2 to 5 atoms): 20 to 25 s each on 8 vCPUs (AMD EPYC, Intel Xeon).", "optB88-vdW single point of a molecule in the DFT code, with a search for lower electronic states, 2 runs (2 to 5 atoms): 25 to 61 s each on 8 vCPUs (Intel Xeon).", "HSE06-D3(BJ) single point of a molecule in the DFT code, with a search for lower electronic states (5 atoms): 12 s on one H200.", "ωB97M-V single point of a molecule in the DFT code, with a search for lower electronic states (5 atoms): 14 s on one H200.", "HSE06-D3(BJ) single point, with a search for lower electronic states (105 atoms): 18 s on one H200.", "ωB97M-V single point, with a search for lower electronic states (105 atoms): 41 s on one H200.", "HSE06-D3(BJ) single point of a molecule in the DFT code, with a search for lower electronic states (2 atoms): 29 s on 8 vCPUs (Intel Xeon).", "rev-vdW-DF2 single points on 5 structures in the DFT code, with a search for lower electronic states (110 atoms): 276 s on 16 vCPUs (AMD EPYC).", "optB88-vdW single points on 5 structures in the DFT code, with a search for lower electronic states (110 atoms): 283 s on 16 vCPUs (AMD EPYC).", "HSE06-D3(BJ) single points on 5 structures in the DFT code, with a search for lower electronic states (110 atoms): 3,778 s on 16 vCPUs (Intel Xeon).", "r²SCAN+rVV10 force constants by finite differences in the DFT code, 10 runs (105 to 110 atoms): 70 to 1,419 s each on 16 vCPUs (AMD EPYC, Intel Xeon).", "r²SCAN+rVV10 force constants by finite differences in the DFT code, 2 runs (2 to 5 atoms): 51 to 134 s each on 8 vCPUs (AMD EPYC, Intel Xeon).", "r²SCAN+rVV10 search for saddles and their ends in the DFT code, with the learned potential PET-MAD choosing the steps, 2 runs (110 atoms): 695 to 2,861 s each on 16 vCPUs (Intel Xeon)."]}